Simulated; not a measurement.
{"material": "amorphous SiO₂/largely crystalline HfO₂ with an oxide layer of 75% Sr and 25% Mg", "family": "dipole layers between amorphous silica and largely crystalline hafnia", "design": {"dopant": "Mg", "codopant": "Sr", "share": 75}, "added_cations_1e14_per_cm2": {"Mg": 1.81, "Sr": 5.44}, "method": "Learned potentials made this structure. NEP89 quenched the two films, and PET-MAD relaxed them, and then, with every mass set to 25 u, melted the middle of the stack at 5000 K, held it at 3200 K for 4.5 ps, cooled it to 1400 K in 9 ps and then to 100 K, and relaxed it. r²SCAN at 500 eV (PAW, Γ point, dipole correction) then relaxed it for up to 12 steps, towards 0.12 eV/Å. Atoms tagged 0 stayed where the potentials put them, and those tagged 2 moved as one body. The undoped stacks' and crystalline oxides' values were calculated beforehand in the DFT code, with the same PAW files. A threshold shift is the vacuum step of a blank, which is the same stack with a layer of HfO₂, less this stack's.", "check_against_measurements": "This method missed its check: for six elements, differences between mean shifts were 0.32 V off, where 0.25 was allowed and predicting no change gives 0.44. That supports a large change's direction, and not its size. The other quantities are unchecked. Measured with Sr alone, in other stacks: the most negative of five caps of unknown dose (Kirsch et al., Applied Physics Letters, 2008), whose shifts were 0.25 to 0.6 V in size (Sivasubramani et al., VLSI Symposium 2007).", "limits": "There is no silicon channel, gate metal or fixed charge, and the layer was put at the interface by hand. The potentials have no explicit long-range electrostatics. PET-MAD's energies favour large dipoles more than r²SCAN's do, so it probably exaggerates differences between layers. The slab's free faces can set its gap. The melt's height is fixed by an assumed volume for each oxide, which the added thickness mostly repeats.", "note": "This is one small glass. Its step scatters from glass to glass by 0.6 to 1.2 V, depending on the layer, so only the mean of many is a prediction. A state's shares are as the DFT code divides it among the atoms, and another division would give other shares.", "zero_of_the_shifts": "The blank only adds HfO₂ to HfO₂, which should shift nothing, yet its vacuum step lies 0.26 ± 0.05 V from that of the stack with no layer, for an unknown cause. So the zero of these shifts is unsure by about that much, and those from the blank were mostly more negative than the measured ones.", "threshold_shift_of_all_cells_V": {"mean": -1.016, "standard_error": 0.078, "cells": 127, "mean_from_the_stack_with_no_layer": -0.744}, "r2SCAN": {"vacuum_step_hafnia_less_silica_eV": -1.008, "slab_gap_eV": 4.174, "highest_filled_state_shares": {"Si": 0.03, "O": 0.95, "Hf": 0.0, "Sr": 0.0, "Mg": 0.02}, "lowest_empty_state_shares": {"Si": 0.0, "O": 0.38, "Hf": 0.61, "Sr": 0.01, "Mg": 0.0}, "threshold_shift_V": -0.41, "largest_force_left_eV_per_angstrom": 0.104, "dopants": {"Mg": {"effective_coordination_number": 4.11, "oxygen_bond_angstrom": 2.007, "share_of_its_oxygens_on_Si": 0.78, "share_of_its_oxygens_on_Hf": 0.22}, "Sr": {"effective_coordination_number": 5.39, "oxygen_bond_angstrom": 2.523, "share_of_its_oxygens_on_Si": 0.72, "share_of_its_oxygens_on_Hf": 0.48}}, "Si_O_Si_bridges": 39, "oxygens_on_one_Si": 18, "O_O_bonds": 0}, "structure_from_the_learned_potentials": {"cell_angstrom": [10.5, 10.5, 29.0], "elements": "Si O O Si Si Si Si O O Si Si O Si O O O O O O Si O O Si O O O O Si O Si O Si O O O O O O Si O O O Si O Si O Si Si O Si O Si Si O O Si O O O O O O O Si O Si O O O O O O O O O Hf Hf Hf O O O Hf O Hf O Hf O Hf Hf Hf O O O Hf O O Hf Hf O O Hf Hf O O O Hf O O Hf O O Hf O O O O O Hf Hf O O Hf O O Hf O O Hf Hf O O O O O O O O O O O Hf O O O O Sr Mg Sr Sr O O O O Sr O O Mg Sr O Sr", "tags": "0001100000110101011101100110010111110111010011111000110111100100101010101212122222122221221121121121212111221112112121221122122221112112112111221111111111111111", "positions_angstrom": [[0.76, 0.581, 6.096], [4.452, 4.374, 8.262], [8.65, 3.185, 6.985], [3.784, 4.314, 12.374], [9.054, 4.224, 10.688], [4.683, 7.5, 6.795], [5.706, 1.906, 6.188], [0.191, 9.733, 6.802], [2.17, 0.05, 5.443], [8.631, 1.666, 6.396], [7.489, 6.63, 11.083], [3.867, 7.626, 10.772], [9.533, 9.768, 7.945], [0.641, 7.5, 11.097], [4.379, 6.017, 6.182], [8.865, 2.738, 11.344], [1.183, 1.844, 7.021], [1.89, 8.678, 9.343], [7.658, 5.024, 10.907], [7.524, 2.456, 12.347], [5.341, 3.475, 5.924], [5.656, 10.028, 9.358], [4.179, 6.01, 16.002], [3.704, 10.429, 7.698], [3.813, 7.754, 8.151], [6.139, 1.288, 15.205], [9.197, 1.609, 15.355], [9.352, 4.511, 7.589], [2.787, 3.875, 6.285], [10.414, 6.442, 12.068], [4.206, 8.718, 5.805], [9.881, 0.094, 15.428], [10.098, 9.72, 9.505], [10.283, 4.884, 11.557], [2.375, 9.058, 13.956], [7.636, 0.931, 13.003], [7.197, 1.58, 5.645], [6.335, 9.339, 14.301], [3.152, 4.504, 9.281], [6.425, 7.514, 11.844], [8.646, 0.603, 7.638], [3.709, 4.35, 10.757], [1.56, 3.396, 7.232], [2.054, 3.38, 8.778], [2.954, 7.46, 9.474], [8.883, 7.041, 11.846], [1.452, 10.148, 13.274], [4.851, 1.678, 11.575], [1.098, 9.988, 11.656], [7.62, 7.162, 7.944], [9.89, 1.242, 5.403], [4.726, 0.668, 8.728], [6.318, 0.369, 13.844], [4.06, 2.698, 12.593], [8.622, 8.436, 7.941], [0.754, 9.01, 10.421], [7.147, 7.079, 9.51], [4.126, 1.408, 10.134], [2.291, 4.542, 13.007], [9.582, 4.357, 9.185], [0.354, 4.46, 6.953], [0.774, 0.472, 16.251], [4.675, 0.869, 5.468], [4.265, 4.461, 6.637], [4.906, 5.207, 13.039], [3.661, 10.243, 6.073], [2.386, 5.944, 9.229], [8.454, 5.859, 7.36], [0.388, 6.417, 13.595], [5.608, 1.663, 7.805], [6.293, 2.361, 11.287], [6.298, 7.531, 7.057], [2.371, 5.036, 19.637], [6.325, 1.573, 23.595], [1.971, 1.135, 13.503], [4.887, 1.572, 22.069], [7.546, 2.03, 16.728], [10.142, 5.067, 22.065], [5.999, 10.32, 21.782], [8.77, 5.066, 23.533], [3.473, 6.827, 21.59], [10.137, 1.571, 22.066], [9.139, 3.644, 17.125], [4.884, 8.573, 22.075], [3.471, 10.325, 21.587], [7.472, 10.32, 23.167], [8.731, 3.311, 21.582], [3.649, 6.695, 19.461], [7.475, 6.819, 23.168], [7.475, 3.316, 23.165], [1.188, 3.275, 15.234], [4.484, 6.111, 17.616], [3.514, 8.577, 23.547], [8.658, 5.555, 16.693], [7.033, 0.53, 17.949], [8.725, 6.821, 21.583], [3.772, 10.455, 19.349], [8.602, 10.37, 19.297], [1.073, 8.572, 23.594], [9.83, 5.118, 19.855], [2.222, 6.821, 23.172], [9.192, 3.161, 19.34], [6.008, 3.32, 21.774], [9.283, 1.398, 17.902], [9.782, 1.456, 20.11], [2.95, 2.982, 19.481], [0.758, 3.319, 21.774], [6.33, 5.068, 23.595], [0.297, 2.391, 16.779], [3.575, 4.556, 15.56], [8.12, 6.091, 14.964], [2.224, 3.319, 23.168], [4.153, 3.271, 17.975], [9.644, 6.902, 17.923], [0.751, 6.821, 21.781], [1.994, 7.295, 18.48], [0.749, 10.322, 21.781], [0.82, 5.658, 18.46], [2.22, 10.322, 23.171], [8.766, 8.571, 23.538], [3.953, 9.915, 17.465], [8.458, 7.176, 19.502], [3.515, 1.572, 23.544], [3.48, 3.318, 21.586], [5.816, 4.381, 18.26], [6.0, 6.822, 21.784], [1.078, 5.069, 23.594], [10.136, 8.572, 22.067], [4.891, 5.069, 22.071], [10.373, 10.074, 13.936], [7.35, 8.724, 19.122], [9.792, 8.737, 19.881], [8.721, 10.322, 21.58], [5.003, 5.171, 19.974], [4.64, 1.612, 19.981], [6.326, 8.57, 23.598], [2.213, 1.153, 19.108], [7.265, 3.081, 18.86], [1.073, 1.575, 23.596], [4.442, 8.523, 19.924], [1.688, 5.277, 14.85], [0.875, 3.403, 18.441], [3.519, 5.07, 23.54], [8.765, 1.566, 23.54], [2.857, 6.863, 15.504], [6.173, 9.038, 16.877], [5.565, 8.383, 10.198], [4.393, 7.777, 13.257], [3.631, 2.11, 15.089], [7.496, 3.558, 13.467], [8.955, 9.465, 16.051], [7.327, 5.918, 18.237], [5.475, 6.593, 15.287], [0.379, 2.716, 12.983], [5.098, 0.454, 12.681], [0.452, 5.481, 16.464], [6.48, 4.978, 14.388], [1.982, 8.862, 16.527], [6.632, 3.948, 16.387], [8.431, 8.226, 13.967]]}, "structure_after_r2SCAN": {"cell_angstrom": [10.5, 10.5, 29.0], "elements": "Si O O Si Si Si Si O O Si Si O Si O O O O O O Si O O Si O O O O Si O Si O Si O O O O O O Si O O O Si O Si O Si Si O Si O Si Si O O Si O O O O O O O Si O Si O O O O O O O O O Hf Hf Hf O O O Hf O Hf O Hf O Hf Hf Hf O O O Hf O O Hf Hf O O Hf Hf O O O Hf O O Hf O O Hf O O O O O Hf Hf O O Hf O O Hf O O Hf Hf O O O O O O O O O O O Hf O O O O Sr Mg Sr Sr O O O O Sr O O Mg Sr O Sr", "tags": "0001100000110101011101100110010111110111010011111000110111100100101010101212122222122221221121121121212111221112112121221122122221112112112111221111111111111111", "positions_angstrom": [[0.76, 0.581, 6.096], [4.452, 4.374, 8.262], [8.65, 3.185, 6.985], [3.607, 4.306, 12.333], [8.948, 4.209, 10.655], [4.683, 7.5, 6.795], [5.706, 1.906, 6.188], [0.191, 9.733, 6.802], [2.17, 0.05, 5.443], [8.631, 1.666, 6.396], [7.374, 6.6, 11.023], [3.755, 7.648, 10.733], [9.533, 9.768, 7.945], [0.578, 7.509, 11.072], [4.379, 6.017, 6.182], [8.727, 2.723, 11.302], [1.183, 1.844, 7.021], [1.792, 8.638, 9.257], [7.546, 5.001, 10.827], [7.356, 2.435, 12.279], [5.341, 3.475, 5.924], [5.648, 10.058, 9.402], [3.902, 6.028, 15.853], [3.704, 10.429, 7.698], [3.813, 7.754, 8.151], [5.866, 1.261, 15.034], [8.932, 1.637, 15.164], [9.352, 4.511, 7.589], [2.787, 3.875, 6.285], [10.291, 6.46, 12.007], [4.206, 8.718, 5.805], [9.586, 0.116, 15.219], [10.054, 9.757, 9.503], [10.148, 4.888, 11.543], [2.146, 8.967, 13.873], [7.419, 0.885, 12.89], [7.197, 1.58, 5.645], [6.049, 9.312, 14.138], [3.132, 4.521, 9.246], [6.309, 7.457, 11.81], [8.646, 0.603, 7.638], [3.655, 4.39, 10.722], [1.56, 3.396, 7.232], [2.054, 3.38, 8.778], [2.882, 7.455, 9.418], [8.781, 7.056, 11.709], [1.305, 10.126, 13.213], [4.678, 1.705, 11.49], [1.083, 10.02, 11.573], [7.62, 7.162, 7.944], [9.89, 1.242, 5.403], [4.726, 0.668, 8.728], [6.066, 0.34, 13.686], [3.861, 2.688, 12.527], [8.622, 8.436, 7.941], [0.708, 9.009, 10.378], [7.068, 7.084, 9.472], [3.999, 1.43, 10.036], [2.09, 4.557, 12.888], [9.582, 4.357, 9.185], [0.354, 4.46, 6.953], [0.435, 0.452, 16.118], [4.675, 0.869, 5.468], [4.265, 4.461, 6.637], [4.711, 5.218, 12.988], [3.661, 10.243, 6.073], [2.337, 5.941, 9.142], [8.454, 5.859, 7.36], [0.18, 6.453, 13.549], [5.608, 1.663, 7.805], [6.125, 2.386, 11.216], [6.298, 7.531, 7.057], [1.975, 5.084, 19.441], [5.84, 1.612, 23.39], [1.87, 1.075, 13.542], [4.402, 1.611, 21.864], [7.231, 2.035, 16.526], [9.658, 5.106, 21.86], [5.515, 10.36, 21.577], [8.285, 5.105, 23.328], [2.989, 6.866, 21.385], [9.652, 1.61, 21.861], [8.79, 3.635, 16.914], [4.4, 8.612, 21.87], [2.987, 10.364, 21.382], [6.988, 10.359, 22.962], [8.247, 3.351, 21.377], [3.259, 6.726, 19.262], [6.99, 6.859, 22.962], [6.991, 3.356, 22.96], [0.925, 3.263, 15.116], [4.153, 6.134, 17.468], [3.029, 8.616, 23.342], [8.334, 5.553, 16.504], [6.66, 0.551, 17.747], [8.241, 6.861, 21.378], [3.314, 10.507, 19.116], [8.179, 10.396, 19.1], [0.588, 8.611, 23.389], [9.401, 5.172, 19.662], [1.738, 6.861, 22.967], [8.802, 3.2, 19.138], [5.524, 3.359, 21.569], [8.926, 1.403, 17.709], [9.333, 1.486, 19.914], [2.524, 3.046, 19.268], [0.274, 3.358, 21.569], [5.846, 5.107, 23.39], [-0.019, 2.366, 16.636], [3.338, 4.562, 15.403], [7.833, 6.094, 14.776], [1.74, 3.358, 22.963], [3.74, 3.295, 17.758], [9.256, 6.947, 17.719], [0.267, 6.86, 21.576], [1.617, 7.332, 18.284], [0.265, 10.362, 21.576], [0.423, 5.712, 18.288], [1.736, 10.362, 22.966], [8.281, 8.611, 23.332], [3.579, 10.04, 17.224], [8.038, 7.19, 19.286], [3.031, 1.611, 23.338], [2.996, 3.357, 21.381], [5.442, 4.377, 18.083], [5.516, 6.862, 21.579], [0.594, 5.108, 23.389], [9.652, 8.611, 21.862], [4.407, 5.108, 21.865], [10.177, 10.094, 13.757], [6.933, 8.73, 18.886], [9.354, 8.772, 19.682], [8.237, 10.361, 21.375], [4.58, 5.155, 19.778], [4.169, 1.651, 19.77], [5.841, 8.61, 23.392], [1.774, 1.224, 18.791], [6.886, 3.076, 18.648], [0.588, 1.614, 23.391], [3.987, 8.577, 19.705], [1.426, 5.25, 14.743], [0.468, 3.462, 18.296], [3.034, 5.11, 23.334], [8.281, 1.606, 23.335], [2.562, 6.845, 15.383], [5.792, 9.05, 16.668], [5.47, 8.395, 10.19], [4.181, 7.763, 13.168], [3.422, 2.077, 15.22], [7.3, 3.527, 13.404], [8.602, 9.513, 15.795], [6.96, 5.893, 18.044], [5.21, 6.647, 15.197], [0.377, 2.642, 12.78], [4.884, 0.43, 12.518], [0.113, 5.488, 16.303], [6.218, 4.946, 14.273], [1.629, 8.847, 16.328], [6.25, 3.93, 16.2], [8.145, 8.228, 13.78]]}, "run_times": ["melt and quench of 2 cells with the learned potential PET-MAD, 64 runs (160 atoms): 2,063 to 6,401 s each on 4 vCPUs (AMD EPYC, Intel Xeon).", "r²SCAN relaxation, 127 runs (160 atoms): 87 to 799 s each on 16 vCPUs (AMD EPYC, Intel Xeon).", "HSE06 single point, 4 runs (160 atoms): 402 to 529 s each on 16 vCPUs (AMD EPYC)."]}